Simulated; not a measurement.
{"formula": "Ag3F5", "space_group": "C2/m", "property": "Bader charges", "method": {"name": "r²SCAN, with Bader's analysis of the density", "program": "our DFT code", "known_error": "In our tests on over 100 crystals, our DFT code's and VASP's mean charges of an element differed by 0.01 e in the median, and by about 0.3 e at most, in perchlorates, where our DFT code's match a calculation with all the electrons."}, "notes": ["Sites are numbered by element in the order of the structure's list, and are given only where an element's atoms differ by 0.05 e or more.", "A Bader charge is not an oxidation state: in a salt it's usually smaller, and in an alloy it also counts how the atoms share the space.", "Our own script averages the atoms' charges, and gives any maximum of the density on a bond between two like atoms of a non-metal or metalloid to those atoms.", "Electrons between the atoms, as in an electride, count as an atom's unless the density has a maximum there.", "The remaining notes are on the crystal's structure and ground state.", "Without a U, r²SCAN can turn an insulating oxide or halide with moments into a metal.", "r²SCAN can give a metal moments that are too large, or that the real one lacks, and can choose the wrong order."], "caution": "The crystal's structure or ground state is in some doubt; see the notes after the results.", "values": {"mean_charges_e": {"Ag": 1.12, "F": -0.67}, "charges_of_unlike_sites_e": {"Ag1": 1.26, "Ag2": 0.97, "Ag3": 1.16, "Ag4": 1.08}, "mean_basin_volumes_Å3": {"Ag": 17.3, "F": 13.5}}, "structure": {"cell": {"a": 6.944, "b": 10.991, "c": 6.699, "beta": 111.17}, "sites": [["Ag", "2a", 0, 0, 0], ["Ag", "2d", 0, 0.5, 0.5], ["Ag", "4g", 0, 0.3266, 0], ["Ag", "4h", 0, 0.1618, 0.5], ["F", "4i", 0.1456, 0, 0.4042], ["F", "8j", 0.0766, 0.322, 0.3353], ["F", "8j", 0.1812, 0.134, 0.939]], "relaxed_in": "r²SCAN", "starting_structure": "a calculated one from the Alexandria database"}, "ground_state": {"method": "r²SCAN", "program": "our DFT code", "energy_above_hull_meV_per_atom": 17, "magnetic_order": "ferrimagnetic", "kind_of_order_is_decided_in_this_method": false}, "notes_on_the_results": {"notes": ["The remaining notes are on the crystal's structure and ground state.", "The magnetic order is undecided, since the lowest states are too close to rank with confidence."]}, "run_times": {"this_property": ["Our DFT code, r²SCAN single point with Bader charges (16 atoms, 448 k-points, spin-polarised): 93 s on 16 vCPUs (AMD EPYC)."]}}